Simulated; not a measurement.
{"formula": "Y4BTe3", "space_group": "Cmmm", "property": "relaxed structure and formation energy", "method": {"name": "r²SCAN+rVV10", "program": "dft"}, "notes": ["A learned potential took the relaxation's first steps, and DFT finished it. No distortion of lower symmetry was looked for, except any that an order of spins or orbitals brings, so the crystal may be unstable against one.", "The values with spin–orbit coupling rest on a further run, with no atom moved. All the others leave it out.", "The hull is built from a list of measured and predicted phases of these elements, in the same method. Most of those were relaxed by a learned potential and then loosely by DFT, which in a few left the potential's cell as it was.", "In our tests the cohesive energies of 22 transition metals missed by 0.4 eV per atom on average, and a compound carries its elements' errors in proportion.", "The states at the Fermi level are averaged over about 0.1 eV.", "A label such as Y1 counts that element's sites, in the structure's order.", "Our list of phases has no other structure of this formula, so none was compared."], "values": {"formation_energy_eV_per_atom": -1.311, "energy_above_hull_meV_per_atom": 43, "cohesive_energy_eV_per_atom": 5.21, "band_gap_eV": 0.0, "states_at_fermi_level_per_eV_per_atom": 0.29, "unenhanced_sommerfeld_coefficient_mJ_per_K2_per_mol_of_atoms": 0.69, "density_g_per_cm3": 5.79, "volume_Å3_per_atom": 26.87, "magnetic_order": "none", "formation_energy_with_spin_orbit_eV_per_atom": -1.305, "band_gap_with_spin_orbit_eV": 0.0, "states_at_fermi_level_with_spin_orbit_per_eV_per_atom": 0.29, "dimensions_of_bonding": 3, "is_polar": false, "nearest_neighbours_Å": {"Y–B": 2.61, "Y–Te": 3.01}, "neighbours": {"Y1": "2 B at 2.74 Å (98° apart), 4 Te (2 at 3.03 and 2 at 3.26 Å) and 1 Y at 3.58 Å [YB₂Te₄ octahedron, angles 79 to 98°]", "Y2": "1 B at 2.61 Å and 5 Te (4 at 3.01 and 1 at 3.41 Å) [YBTe₅ octahedron, uneven bonds, angles 82 to 98°]", "B": "6 Y (2 at 2.61 and 4 at 2.74 Å)", "Te1": "6 Y (4 at 3.26 and 2 at 3.41 Å)", "Te2": "6 Y (4 at 3.01 and 2 at 3.03 Å)"}, "lowest_mixture_of_other_formulas": [{"formula": "Y6BTe5", "space_group": "C2/m", "share_of_atoms": 0.9, "formation_energy_eV_per_atom": -1.45, "structure_is_by_analogy": true}, {"formula": "YB2", "space_group": "P6/mmm", "share_of_atoms": 0.075, "formation_energy_eV_per_atom": -0.653, "structure_is_from": "the Materials Project"}, {"formula": "Y", "share_of_atoms": 0.025}], "energy_above_that_mixture_meV_per_atom": 43}, "structure": {"cell": {"a": 8.624, "b": 12.046, "c": 4.138}, "sites": [["Y", "4g", 0.2924, 0, 0], ["Y", "4j", 0, 0.2832, 0.5], ["B", "2c", 0.5, 0, 0.5], ["Te", "2d", 0, 0, 0.5], ["Te", "4e", 0.25, 0.25, 0]], "relaxed_in": "r²SCAN+rVV10", "before_relaxation": {"source": "a calculated one from the Alexandria database", "space_group": "Cmmm", "cell": {"a": 8.673, "b": 12.12, "c": 4.15}, "sites": [["Y", "4g", 0.2933, 0, 0], ["Y", "4j", 0, 0.2842, 0.5], ["B", "2c", 0.5, 0, 0.5], ["Te", "2d", 0, 0, 0.5], ["Te", "4e", 0.25, 0.25, 0]]}}, "notes_on_the_results": {"notes": ["Through its 4 Te, Y1 shares edges with 5 Y, and corners with 10 Y (Y–Te–Y 77 to 180°). Through its 5 Te, Y2 shares edges with 8 Y, and corners with 9 Y (Y–Te–Y 77 to 180°). That count leaves out B.", "The formation energy is relative to hcp Y (ferromagnetic in r²SCAN+rVV10, unlike the real metal; the moments lower that metal by about 40 meV per Y atom), α-rhombohedral B and trigonal Te.", "No lower state came from starting with parallel spins."], "on_the_method": {"known_error": "On compounds with a large volume per atom in our tests, it missed measured formation enthalpies by 0.06 eV per atom and volumes by 1.7% on average. Its competing phases and elements may have used any of our builds. Put on one zero, their energies agreed within 0.13 meV per atom in nine of ten, but about one magnetic run in fifty ended in another state."}}, "run_times": {"relaxation_and_ground_state": ["The learned potential PET-MAD, first guess at the structure, which DFT may not use (8 atoms): 10 s on 4 vCPUs (Intel Xeon).", "r²SCAN+rVV10 single point, 5 runs (8 atoms): from 9 s (144 k-points, light settings) to 23 s (384 k-points) on 4 vCPUs (AMD EPYC), summing to 86 s.", "r²SCAN+rVV10 relaxation (8 atoms, 180 k-points, 5 steps): 10 s on 16 vCPUs (AMD EPYC).", "r²SCAN+rVV10 single point with band energies (8 atoms, 240 k-points, bands at 188 k-points): 11 s on 16 vCPUs (AMD EPYC).", "r²SCAN+rVV10 single point with density of states (8 atoms, 105 k-points, 840-point k-mesh for the density of states): 10 s on 16 vCPUs (AMD EPYC).", "r²SCAN+rVV10+SOC single point with density of states (8 atoms, 105 k-points, 840-point k-mesh for the density of states): 26 s on 16 vCPUs (AMD EPYC).", "Together these used 22 vCPU-minutes."]}}